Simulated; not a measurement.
{"formula": "AgBS2", "space_group": "I-42d", "property": "Seebeck coefficient against doping and temperature", "of": {"carriers": "electrons"}, "method": {"name": "Boltzmann equation at a constant relaxation time, on r²SCAN's bands with spin–orbit coupling", "program": "The DFT code and BoltzTraP2 26.3.1", "known_error": "In our only tests with gaps over 1 eV in r²SCAN, on three oxides and TiCoSb, whose gaps reach 2.2 eV, it fell short of all 14 measured coefficients, typically by a third."}, "notes": ["BoltzTraP2 interpolated the bands from 247 k-points that symmetry leaves distinct, and misses further points near the edges by about 1 meV.", "Each mass is that of one parabolic band with as many electrons and the same conductivity or Seebeck coefficient.", "The values without an axis are for grains of all orientations side by side.", "While one sign of carrier conducts, the coefficient depends on how the relaxation time changes with energy, and not on its length. The second set of values has scattering in proportion to the density of states, which in doped crystals missed measurements by more, nearly always falling short, and sometimes had the wrong sign.", "Doping only moves the Fermi level in the static crystal's bands, which is crude at 10²¹ per cm³. Phonon drag and polarons are left out, and whether the crystal can be so doped or so heated isn't calculated.", "The remaining notes are on the crystal's structure and ground state.", "r²SCAN puts Cu's and Ag's filled d levels too high, so such a compound's gap is typically 0.6 to 1.1 eV too narrow, and can close."], "caution": "Some of these results are doubtful; see the notes after them.", "structure": {"cell": {"a": 5.499, "c": 8.539}, "sites": [["Ag", "4a", 0, 0, 0], ["B", "4b", 0, 0, 0.5], ["S", "8d", 0.3397, 0.25, 0.125]], "relaxed_in": "r²SCAN", "starting_structure": "a calculated one from the Alexandria database"}, "values": {"net_doping_per_cm3": [1e+18, 1e+19, 1e+20, 1e+21], "seebeck_coefficient_microvolt_per_K": {"300 K": [-369, -182, -55, null], "600 K": [-461, -267, -105, null], "900 K": [-521, -326, -154, null]}, "seebeck_coefficient_with_scattering_by_density_of_states_microvolt_per_K": {"300 K": [-319, -139, -30, null], "600 K": [-408, -216, -62, null], "900 K": [-460, -264, -91, null]}, "seebeck_coefficient_by_axis_microvolt_per_K": {"a": {"300 K": [-368, -181, -53, null], "600 K": [-459, -265, -102, null], "900 K": [-518, -323, -152, null]}, "c": {"300 K": [-371, -184, -57, null], "600 K": [-465, -271, -109, null], "900 K": [-526, -330, -157, null]}}, "conductivity_over_relaxation_time_1e18_per_ohm_m_s": {"300 K": [0.072, 0.72, 6.6, null], "600 K": [0.069, 0.69, 6.4, null], "900 K": [0.066, 0.65, 6.1, null]}, "conductivity_over_relaxation_time_by_axis_1e18_per_ohm_m_s": {"a": {"300 K": [0.066, 0.65, 5.8, null], "600 K": [0.062, 0.62, 5.6, null], "900 K": [0.058, 0.58, 5.4, null]}, "c": {"300 K": [0.085, 0.84, 8.0, null], "600 K": [0.083, 0.82, 7.9, null], "900 K": [0.08, 0.8, 7.7, null]}}, "fermi_level_above_the_conduction_band_bottom_eV": {"300 K": [-0.04, 0.03, 0.19, null], "600 K": [-0.15, -0.02, 0.18, null], "900 K": [-0.27, -0.09, 0.15, null]}, "conductivity_mass_in_electron_masses": {"300 K": [0.39, 0.39, 0.43, null], "600 K": [0.41, 0.41, 0.44, null], "900 K": [0.43, 0.43, 0.46, null]}, "seebeck_mass_in_electron_masses": {"300 K": [0.38, 0.38, 0.4, null], "600 K": [0.39, 0.39, 0.41, null], "900 K": [0.41, 0.42, 0.46, null]}, "highest_power_factor_over_relaxation_time_1e10_W_per_m_K2_s": {"300 K": 3.0, "600 K": 14, "900 K": 31}, "doping_at_that_power_factor_per_cm3": {"300 K": 5e+20, "600 K": 6e+20, "900 K": 7e+20}, "seebeck_coefficient_at_that_power_factor_microvolt_per_K": {"300 K": -33, "600 K": -68, "900 K": -95}, "with_a_coefficient_of_at_least_100_microvolt_per_K": {"highest_power_factor_over_relaxation_time_1e10_W_per_m_K2_s": {"300 K": 2.5, "600 K": 7.2, "900 K": 24}, "doping_at_that_power_factor_per_cm3": {"300 K": 2e+19, "600 K": 7e+19, "900 K": 5e+20}, "seebeck_coefficient_at_that_power_factor_microvolt_per_K": {"300 K": -132, "600 K": -127, "900 K": -100}}, "gap_of_these_bands_eV": 2.33}, "ground_state": {"method": "r²SCAN", "program": "dft", "energy_above_hull_meV_per_atom": 44, "magnetic_order": "none"}, "notes_on_the_results": {"notes": ["The bands have a gap of 2.33 eV, against a gap of 2.35 eV without spin–orbit coupling.", "Within 0.3 eV of their bottom, the conduction bands have minima at Γ (one valley).", "A null Seebeck coefficient at one doping is where the Fermi level would lie over 0.5 eV beyond the gap, which wasn't calculated.", "The highest power factor is sought among the dopings of 10¹⁷ to 10²¹ per cm³ that give the coefficient the carriers' own sign, and leave the Fermi level within 0.5 eV of the gap. At 300, 600 and 900 K it is still rising at one of those limits. At 300, 600 and 900 K its coefficient is under 100 μV/K in size, so the carriers' own conduction of heat would leave a poor thermoelectric.", "The remaining notes are on the crystal's structure and ground state.", "The crystal lies 44 meV per atom above another structure of this formula, one built by analogy with a form of NaBS₂, in space group R3c."]}, "run_times": {"this_property": ["r²SCAN+SOC single point with band energies, 3 runs (8 atoms, 75 k-points): from 11 s (bands at 40 k-points) to 16 s (bands at 171 k-points) on 16 vCPUs (AMD EPYC), summing to 39 s.", "BoltzTraP2, band interpolation and Boltzmann transport (8 atoms, 14 bands, 247 irreducible k-points): 6 s on 4 vCPUs (AMD EPYC).", "BoltzTraP2, band interpolation and search for valleys (8 atoms, 14 bands, 247 irreducible k-points): 3 s on 4 vCPUs (AMD EPYC).", "Together these used 11 vCPU-minutes."]}}